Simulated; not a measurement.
{"material": "amorphous Si₇₀B₃₀ oxide", "family": "silicate glasses and oxynitrides", "design": {"base": "Si", "second": "B", "second_percent": 30, "third": null, "third_percent": 0, "fourth": null, "fourth_percent": 0, "nitrogen": 0}, "nominal_atomic_percent": {"B": 10.53, "O": 64.91, "Si": 24.56}, "method": "One cell of this glass, which learned potentials quenched from the melt and DFT then relaxed. One cell's values scatter about the glass's. Springs kept the hot anions from pairing. So fast a quench leaves more disorder than a real glass has, and the composition may really crystallise or unmix. VASP then calculated the cells in r²SCAN+rVV10 at one k-point, without spin. A cell counts as relaxed if no force is over 0.15 eV/Å. A learned potential proposes how the ions follow a strain or a field, and directions in which it slides are pinned. That can leave one cell's modulus a fifth too high. The moduli are Voigt's averages, an upper bound. Neighbours are counted within 1.32 times the cation's usual distance to its three nearest anions, and their means are over the cations. The mean bond length averages each kind of bond's median. The formation energy is from the elements' crystals and molecules, whose runs had their own cutoff and k-meshes, with no correction. The electrons' responses are plain r²SCAN's. The spectrum is of independent electrons on a finer mesh, with the empty bands raised by HSE06's shift. Tauc's line is fitted where α is 30,000 to 200,000 per cm, and no gap is given where it ends well below the cells' lowest transitions. The index is at 633 nm, from ε∞ in a finite field, with that spectrum's dispersion.", "check_against_measurements": {"summary": "Against measurements on dense films and bulk glasses of oxides and oxynitrides, this method's mean error, and its root-mean-square error in a change, were: density 1% low and 5% (45 cases); Young's modulus 18% low and 21% (29 cases); index 1% high and 3% (34 cases); dielectric constant κ 3% low and 37% (76 cases); Tauc gap 13% low and 23% (31 cases, and 1 with no value). Over amorphous materials of all sorts, they were 1% high and 2% for 50 bond lengths, and 1% high and 13% for 53 coordination numbers. No formation energy or thermal conductivity was compared.", "properties": {"density": {"bar": "met", "least_change_taken_as_resolved": "12%"}, "Young's modulus": {"bar": "missed, with an error in a change of 21% (23% among films), against a bar of 11% and 64% for predicting no change", "least_change_taken_as_resolved": "26%"}, "refractive index": {"bar": "missed, with an error in a change of 4.1% among films, against a bar of 3.5% and 19% for predicting no change", "least_change_taken_as_resolved": "7%"}, "dielectric constant κ": {"bar": "missed, with an error in a change of 37% (45% among films), against a bar of 15% and 90% for predicting no change", "least_change_taken_as_resolved": "57%"}, "Tauc gap": {"bar": "missed, with an error in a change of 23%, against a bar of 9% and 39% for predicting no change", "least_change_taken_as_resolved": "26%"}, "mean bond length": {"bar": "missed, with an error in a change of 2.7% among films, against a bar of 2% and 22% for predicting no change", "least_change_taken_as_resolved": "4%"}, "mean coordination number": {"bar": "missed, with an error in a change of 13% (15% among films), against a bar of 10% and 69% for predicting no change", "least_change_taken_as_resolved": "17%"}}}, "atoms_in_the_cell": {"B": 10, "O": 63, "Si": 24}, "density_g_per_cm3": 2.091, "youngs_modulus_gpa": 50.172, "mean_coordination": 3.706, "mean_bond_length_angstrom": 1.558, "formation_energy_ev_per_atom": -2.87, "static_dielectric_constant": 3.608, "refractive_index": 1.454, "tauc_gap_ev": 8.561, "bulk_modulus_gpa": 27.526, "shear_modulus_gpa": 20.971, "electronic_dielectric_constant": 2.093, "hse06_gap_between_levels_at_gamma_ev": 7.507, "failures": [], "structure_from_the_learned_potential": {"cubic_cell_side_angstrom": 11.231, "positions_angstrom": {"B": [[7.815, 8.262, 7.873], [0.075, 5.157, 7.443], [3.456, 4.675, 4.27], [5.227, 0.299, 6.01], [2.56, 6.191, 5.959], [5.433, 10.858, 2.039], [1.774, 4.688, 9.198], [8.611, 9.009, 0.785], [7.286, 9.421, 9.905], [5.812, 2.151, 4.463]], "O": [[0.665, 2.781, 4.306], [4.75, 5.058, 4.4], [6.534, 0.434, 1.848], [8.768, 11.137, 6.507], [2.009, 2.095, 6.411], [7.74, 9.628, 11.165], [0.718, 5.338, 8.627], [7.866, 5.293, 0.052], [7.533, 6.985, 8.255], [1.125, 8.165, 0.075], [2.956, 5.366, 9.347], [1.638, 7.152, 6.244], [3.598, 8.947, 10.808], [8.775, 1.847, 8.248], [8.994, 6.681, 2.944], [2.062, 1.356, 2.546], [1.619, 3.402, 9.603], [6.163, 10.698, 6.523], [10.6, 1.701, 6.329], [7.805, 8.653, 6.574], [3.558, 5.884, 6.841], [11.209, 6.03, 0.769], [2.474, 5.48, 4.798], [3.13, 3.534, 3.602], [4.186, 2.92, 9.548], [8.322, 9.124, 2.115], [0.296, 4.091, 6.63], [8.019, 4.405, 8.171], [6.575, 5.555, 6.265], [6.12, 3.063, 5.448], [10.529, 6.202, 7.01], [5.926, 9.487, 9.677], [1.446, 9.767, 9.363], [11.172, 8.049, 2.455], [8.125, 9.167, 8.864], [6.454, 6.266, 1.906], [6.737, 2.789, 9.724], [9.788, 4.092, 1.608], [5.502, 5.297, 8.549], [1.653, 10.726, 6.932], [4.083, 0.494, 6.695], [5.358, 4.703, 11.19], [4.289, 7.59, 8.733], [7.672, 2.833, 1.236], [6.881, 7.753, 3.901], [11.159, 8.792, 7.335], [4.168, 0.02, 1.72], [1.872, 10.575, 0.695], [5.925, 2.574, 3.175], [7.642, 10.174, 4.391], [10.684, 11.193, 8.318], [9.211, 3.325, 10.342], [5.801, 7.232, 10.874], [11.204, 5.587, 3.375], [10.567, 7.734, 4.953], [7.332, 5.005, 3.959], [2.678, 1.682, 0.083], [5.241, 2.272, 0.599], [9.692, 8.302, 0.313], [5.423, 0.892, 4.773], [5.679, 9.636, 2.586], [1.13, 3.781, 1.901], [2.552, 1.074, 8.763]], "Si": [[11.083, 7.654, 0.882], [4.057, 6.035, 8.372], [1.737, 2.85, 3.09], [10.472, 7.037, 3.508], [0.054, 7.497, 6.386], [6.367, 2.038, 1.72], [2.59, 0.792, 7.172], [7.123, 9.207, 3.213], [7.428, 6.411, 3.183], [7.611, 10.167, 5.999], [2.726, 0.594, 1.273], [4.882, 8.312, 10.06], [8.64, 3.912, 0.513], [6.175, 4.638, 5.017], [6.368, 5.892, 0.354], [0.576, 2.674, 5.913], [0.616, 10.093, 8.021], [2.747, 2.256, 9.832], [6.939, 5.552, 7.815], [2.031, 9.393, 10.826], [8.198, 3.081, 9.094], [5.409, 3.221, 10.534], [9.71, 0.86, 7.378], [11.163, 4.867, 1.91]]}}, "structure_relaxed_by_dft": {"cubic_cell_side_angstrom": 11.245, "positions_angstrom": {"B": [[7.841, 8.272, 7.876], [0.077, 5.165, 7.459], [3.46, 4.678, 4.274], [5.226, 0.296, 6.033], [2.555, 6.193, 5.965], [5.443, 10.873, 2.032], [1.776, 4.702, 9.228], [8.631, 9.014, 0.79], [7.306, 9.423, 9.915], [5.81, 2.15, 4.468]], "O": [[0.672, 2.787, 4.316], [4.755, 5.068, 4.406], [6.546, 0.439, 1.834], [8.767, 11.172, 6.509], [2.013, 2.094, 6.418], [7.751, 9.623, 11.181], [0.72, 5.343, 8.644], [7.876, 5.309, 0.046], [7.537, 6.998, 8.254], [1.142, 8.171, 0.089], [2.965, 5.375, 9.362], [1.625, 7.148, 6.25], [3.602, 8.967, 10.797], [8.791, 1.858, 8.261], [9.005, 6.685, 2.945], [2.06, 1.357, 2.549], [1.619, 3.418, 9.651], [6.168, 10.698, 6.53], [10.617, 1.713, 6.346], [7.842, 8.673, 6.576], [3.549, 5.883, 6.853], [11.236, 6.034, 0.777], [2.473, 5.476, 4.803], [3.138, 3.53, 3.61], [4.185, 2.924, 9.558], [8.336, 9.126, 2.121], [0.312, 4.102, 6.642], [8.031, 4.416, 8.182], [6.591, 5.558, 6.264], [6.123, 3.071, 5.446], [10.539, 6.208, 7.024], [5.945, 9.485, 9.679], [1.429, 9.773, 9.38], [11.188, 8.052, 2.461], [8.147, 9.175, 8.873], [6.471, 6.287, 1.899], [6.745, 2.802, 9.728], [9.799, 4.104, 1.61], [5.51, 5.303, 8.549], [1.659, 10.738, 6.952], [4.09, 0.497, 6.733], [5.371, 4.709, 11.194], [4.298, 7.597, 8.731], [7.67, 2.859, 1.238], [6.89, 7.758, 3.908], [11.171, 8.803, 7.34], [4.174, 0.025, 1.731], [1.882, 10.588, 0.69], [5.919, 2.563, 3.173], [7.647, 10.184, 4.394], [10.689, 11.205, 8.322], [9.218, 3.334, 10.357], [5.793, 7.239, 10.881], [11.213, 5.592, 3.384], [10.572, 7.739, 4.961], [7.331, 5.007, 3.949], [2.691, 1.682, 0.091], [5.249, 2.278, 0.593], [9.716, 8.308, 0.318], [5.413, 0.898, 4.799], [5.696, 9.649, 2.583], [1.135, 3.786, 1.91], [2.533, 1.089, 8.781]], "Si": [[11.106, 7.659, 0.885], [4.061, 6.039, 8.377], [1.743, 2.851, 3.097], [10.48, 7.044, 3.516], [0.045, 7.503, 6.395], [6.374, 2.045, 1.717], [2.592, 0.795, 7.193], [7.137, 9.213, 3.215], [7.437, 6.419, 3.184], [7.621, 10.184, 6.004], [2.733, 0.594, 1.279], [4.888, 8.323, 10.058], [8.65, 3.928, 0.514], [6.181, 4.645, 5.017], [6.373, 5.904, 0.348], [0.58, 2.685, 5.926], [0.61, 10.104, 8.03], [2.745, 2.264, 9.856], [6.949, 5.562, 7.818], [2.033, 9.403, 10.836], [8.209, 3.092, 9.104], [5.413, 3.225, 10.539], [9.718, 0.868, 7.385], [11.18, 4.87, 1.919]]}}, "run_times": ["melt and quench on the learned potential PET-MAD-S 1.6, 6 runs (97 to 102 atoms): 3,281 to 6,959 s each on 4 vCPUs (AMD EPYC, Intel Xeon).", "r²SCAN+rVV10 relaxation in VASP, 6 runs (97 to 102 atoms): 223 to 383 s each on 16 vCPUs (AMD EPYC, Intel Xeon).", "r²SCAN response to a field in VASP, 4 runs (97 atoms): 559 to 1,445 s each on 16 vCPUs (AMD EPYC, Intel Xeon).", "r²SCAN response to a field in VASP (again, by damped steps, as the Born charges had missed their sum rule), 3 runs (97 atoms): 922 to 2,147 s each on 16 vCPUs (AMD EPYC, Intel Xeon).", "r²SCAN+rVV10 force constants in VASP, 4 runs (97 atoms): 377 to 659 s each on 16 vCPUs (AMD EPYC, Intel Xeon).", "r²SCAN+rVV10 elastic constants in VASP, 5 runs (97 to 102 atoms): 643 to 1,314 s each on 16 vCPUs (AMD EPYC, Intel Xeon).", "HSE06 levels in VASP, 4 runs (97 atoms): 81 to 156 s each on 16 vCPUs (AMD EPYC, Intel Xeon).", "r²SCAN optical spectrum in VASP, 4 runs (97 atoms): 311 to 450 s each on 16 vCPUs (Intel Xeon).", "r²SCAN+rVV10 elastic constants in VASP, with no result: 606 s on 16 vCPUs (Intel Xeon)."]}